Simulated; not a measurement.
{"formula": "Y3Ag4Al2", "space_group": "C2/m", "property": "Bader charges", "method": {"name": "r²SCAN, with Bader's analysis of the density", "program": "our DFT code", "known_error": "In our tests on over 100 crystals, our DFT code's and VASP's mean charges of an element differed by 0.01 e in the median, and by about 0.3 e at most, in perchlorates, where our DFT code's match a calculation with all the electrons."}, "notes": ["Sites are numbered by element in the order of the structure's list, and are given only where an element's atoms differ by 0.05 e or more.", "A Bader charge is not an oxidation state: in a salt it's usually smaller, and in an alloy it also counts how the atoms share the space.", "Our own script averages the atoms' charges, and gives any maximum of the density on a bond between two like atoms of a non-metal or metalloid to those atoms.", "Electrons between the atoms, as in an electride, count as an atom's unless the density has a maximum there."], "structure": {"cell": {"a": 10.795, "b": 4.588, "c": 8.749, "beta": 115.29}, "sites": [["Y", "2a", 0, 0, 0], ["Y", "4i", 0.3496, 0, 0.3172], ["Ag", "4i", 0.0849, 0, 0.4104], ["Ag", "4i", 0.2841, 0, 0.9368], ["Al", "4i", 0.3596, 0, 0.6899]], "relaxed_in": "r²SCAN", "starting_structure": "a calculated one from the Alexandria database"}, "values": {"mean_charges_e": {"Y": 1.68, "Ag": -1.45, "Al": 0.38}, "charges_of_unlike_sites_e": {"Y1": 1.72, "Y2": 1.65, "Ag1": -1.58, "Ag2": -1.32}, "mean_basin_volumes_Å3": {"Y": 16.6, "Ag": 27.9, "Al": 17.3}}, "ground_state": {"method": "r²SCAN", "program": "our DFT code", "energy_above_hull_meV_per_atom": 43, "magnetic_order": "none"}, "run_times": {"this_property": ["Our DFT code, r²SCAN single point with Bader charges (9 atoms, 450 k-points): 15 s on 16 vCPUs (AMD EPYC)."]}}